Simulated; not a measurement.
{"formula": "NaGdGeO4", "space_group": "Pnma", "property": "magnetic ground state among collinear orders", "method": {"name": "r²SCAN", "program": "dft", "known_error": "On compounds whose moments are Gd's in our tests, it told rightly whether a magnet has a net moment or is an antiferromagnet in 74 of 88, and gave a net moment to 14 of the 68 antiferromagnets. Its competing phases and elements may have used one too. Put on one zero, their energies agreed within 0.13 meV per atom in nine of ten, but about one magnetic run in fifty ended in another state."}, "notes": ["The moments are spins alone, and a site's is that within a sphere whose radius is about 0.4 of its atom's shortest bond.", "The gap in r²SCAN is typically 20 to 30% too narrow, by our tests."], "caution": "Some of these results are doubtful; see the notes after them.", "values": {"magnetic_order": "antiferromagnetic", "kind_of_order_is_decided_in_this_method": false, "net_moment_μB_per_formula_unit": 0.0, "site_moments_μB": {"Gd": [6.85, -6.85]}, "list_of_orders": [{"order": "the ground state's order (spins opposed in all of the Gd–Gd pairs at 4.25 Å, none at 5.29 Å and all at 6.07 Å)", "energy_meV_per_magnetic_atom": -0.2}, {"order": "spins opposed in all of the Gd–Gd pairs at 4.25 Å, none at 5.29 Å and none at 6.07 Å", "energy_meV_per_magnetic_atom": -0.2}, {"order": "spins opposed in half of the Gd–Gd pairs at 4.25 Å, all at 5.29 Å and all at 6.07 Å", "energy_meV_per_magnetic_atom": -0.1}, {"order": "spins opposed in half of the Gd–Gd pairs at 4.25 Å, all at 5.29 Å and half at 6.07 Å", "energy_meV_per_magnetic_atom": -0.1}, {"order": "parallel spins", "energy_meV_per_magnetic_atom": 0}]}, "measured": ["Measured: saturation moment per atom 1.01 μB (polycrystal, in a saturating field, 0.4 K, saturation magnetisation in fields up to 7 T)."], "structure": {"cell": {"a": 11.53, "b": 6.533, "c": 5.291}, "sites": [["Na", "4a", 0, 0, 0], ["Gd", "4c", 0.2218, 0.25, 0.4998], ["Ge", "4c", 0.4047, 0.25, 0.0596], ["O", "4c", 0.0452, 0.25, 0.3179], ["O", "4c", 0.3922, 0.25, 0.7337], ["O", "8d", 0.1707, 0.5442, 0.7099]], "relaxed_in": "r²SCAN", "starting_structure": "a calculated one from the Materials Project"}, "ground_state": {"method": "r²SCAN", "program": "dft", "energy_above_hull_meV_per_atom": 0}, "notes_on_the_results": {"notes": ["By their coarse meshes of k-points, the list's energies can be several meV off.", "The lowest orders that were compared lie within 1 meV per magnetic atom of each other, so in this method the crystal would order only below about 10 K, if at all, unless other pairs of spins couple more strongly.", "The magnetic order is undecided, since the lowest states are too close to rank with confidence. One of them has a net moment of 3.5 μB per formula unit, and the values are for another. Spins are opposed in all of the Gd–Gd pairs at 4.25 Å and in none at 5.29 Å. The spins form alternating (010) layers, 3.3 Å apart.", "This is the lowest state found from 14 collinear starts. The list's distances and energies, per Gd, are from rougher runs with fewer k-points, on the structure relaxed from parallel spins. With the full k-points, and relaxed only where that promised a gain, this state lies 0.2 meV per Gd below parallel spins. Relaxing this order promised next to no gain, so its structure is the one to which the parallel start relaxed. The gap depends on the order: in r²SCAN and on the same k-points, another state, with a net moment of 3.5 μB per formula unit, has a gap that is 0.08 eV narrower. In the rougher runs, an opposed order at −0.1 meV per Gd has a gap in r²SCAN that is 0.15 eV wider than parallel spins'. The list leaves out further states, from −0.1 up."]}}